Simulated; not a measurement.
{"formula": "Zr3CoSi2", "space_group": "Pnma", "property": "magnetic ground state among collinear orders", "method": {"name": "r²SCAN", "program": "dft", "known_error": "On metals of V to Ni other than oxides and halides in our tests, it told rightly whether a magnet has a net moment or is an antiferromagnet in 82 of 96, made strong magnets' net moments 14% too large on average, and gave moments to 13 of 22 that have no magnetic order. Its competing phases and elements may have used any of our builds. Put on one zero, their energies agreed within 0.13 meV per atom in nine of ten, but about one magnetic run in fifty ended in another state."}, "notes": ["The moments are spins alone, and a site's is that within a sphere whose radius is about 0.4 of its atom's shortest bond.", "A label such as Zr3 counts that element's sites, in the structure's order.", "r²SCAN puts the magnetic metals Cr, Fe and Co too low in energy beside many of their compounds, so one that has been made can seem unstable, most of all where that element is among its competing phases.", "Plain r²SCAN's moments in the antiferromagnetic metals that we tested were about right where the measured ones are large, but 1 to 2 μB too high where those are about 2 μB or less. Plain r²SCAN also gives moments, small or large, to many metals that have no magnetic order."], "caution": "Some of these results are doubtful; see the notes after them.", "values": {"magnetic_order": "antiferromagnetic", "kind_of_order_is_decided_in_this_method": true, "net_moment_μB_per_formula_unit": 0.0, "site_moments_μB": {"Zr3": [0.09, -0.09], "Co": [0.63, -0.63]}, "list_of_orders": [{"order": "the ground state's order (spins opposed in none of the Co–Co pairs at 3.85 Å, none at 4.54 Å and all at 5.76 Å)", "energy_meV_per_magnetic_atom": -6.0}, {"order": "spins opposed in none of the Co–Co pairs at 3.85 Å, none at 4.54 Å and half at 5.76 Å (0.5 μB on Co)", "energy_meV_per_magnetic_atom": -1.6}, {"order": "spins opposed in none of the Co–Co pairs at 3.85 Å, all at 4.54 Å and none at 5.76 Å (0.4 μB on Co)", "energy_meV_per_magnetic_atom": -0.7}, {"order": "no moments", "energy_meV_per_magnetic_atom": 0}]}, "structure": {"cell": {"a": 10.597, "b": 3.858, "c": 10.418}, "sites": [["Zr", "4c", 0.0511, 0.25, 0.1233], ["Zr", "4c", 0.2109, 0.25, 0.8062], ["Zr", "4c", 0.3799, 0.25, 0.065], ["Co", "4c", 0.1349, 0.25, 0.3597], ["Si", "4c", 0.3061, 0.25, 0.5025], ["Si", "4c", 0.4763, 0.25, 0.813]], "relaxed_in": "r²SCAN", "starting_structure": "a guess, made by putting other elements into a known structure and scaling its cell"}, "ground_state": {"method": "r²SCAN", "program": "dft", "energy_above_hull_meV_per_atom": 49}, "notes_on_the_results": {"notes": ["By their coarse meshes of k-points, the list's energies can be several meV off.", "Spins are parallel out to 4.52 Å, and opposed in all of the Co–Co pairs at 5.77 Å and in all at 6.07 Å. The spins form (100) layers 2.4 to 2.9 Å apart, two up and two down. Only some starts reach its moments, and DFT often gives such a metal moments that the real one lacks, so this one's may not be real.", "This is the lowest state found from 13 collinear starts. The list's distances and energies, per Co, are from rougher runs with fewer k-points, on the structure relaxed from parallel spins. With the two compared states relaxed and with the full k-points, this state lies 4.9 meV per Co below the state without moments."]}}